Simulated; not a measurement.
{"formula": "Yb3Ni6Si2", "space_group": "Im-3m", "property": "relaxed structure and formation energy", "method": {"name": "r²SCAN", "program": "our DFT code", "known_error": "On alloys and other crystals with few anions or none in our tests, it missed measured formation enthalpies by 0.05 eV per atom and volumes by 1.5% on average. Its competing phases and elements may have used any of our builds. Put on one zero, their energies agreed within 0.13 meV per atom in nine of ten, but about one magnetic run in fifty ended in another state."}, "notes": ["A learned potential took the relaxation's first steps, and DFT finished it. No distortion of lower symmetry was looked for, except any that an order of spins or orbitals brings, so the crystal may be unstable against one.", "The values with spin–orbit coupling rest on a further run, with no atom moved and the spins started along c. All the others leave it out. In our tests on six compounds, our DFT code and VASP differed by 0.01 eV per atom on average in the coupling's effect on the formation energy.", "The hull is built from a list of measured and predicted phases of these elements, in the same method. Most of those were relaxed by a learned potential and then loosely by DFT, which in a few left the potential's cell as it was.", "In our tests the cohesive energies of 22 transition metals missed by 0.4 eV per atom on average, and a compound carries its elements' errors in proportion.", "The states at the Fermi level are averaged over about 0.1 eV.", "The formation energy is relative to fcc Yb, ferromagnetic fcc Ni and diamond Si.", "Our list of phases has no other structure of this formula, so none was compared.", "r²SCAN binds trivalent Yb too weakly, by about 0.6 eV for each Yb atom beyond its usual error, and divalent YbCl₂ by 0.4, in our tests against measurement. It also puts Yb's filled 4f levels too high, which narrows the gap of a compound of divalent Yb or closes it."], "caution": "Some of these results are doubtful; see the notes after them.", "values": {"formation_energy_eV_per_atom": -0.548, "energy_above_hull_meV_per_atom": 0, "cohesive_energy_eV_per_atom": 4.49, "band_gap_eV": 0.0, "states_at_fermi_level_per_eV_per_atom": 1.13, "unenhanced_sommerfeld_coefficient_mJ_per_K2_per_mol_of_atoms": 2.66, "density_g_per_cm3": 9.45, "volume_Å3_per_atom": 14.81, "magnetic_order": "antiferromagnetic", "kind_of_order_is_decided_in_this_method": false, "net_moment_μB_per_formula_unit": 0.0, "formation_energy_with_spin_orbit_eV_per_atom": -0.574, "band_gap_with_spin_orbit_eV": 0.0, "states_at_fermi_level_with_spin_orbit_per_eV_per_atom": 1.86, "dimensions_of_bonding": 3, "is_polar": false, "nearest_neighbours_Å": {"Ni–Si": 2.37, "Yb–Ni": 2.8}, "neighbours": {"Yb": "8 Ni (4 at 2.80 and 4 at 2.87 Å), 4 Si at 3.08 Å and 4 Yb at 3.53 Å", "Ni": "2 Si at 2.37 Å, 6 Ni (4 at 2.51 and 2 at 2.98 Å) and 4 Yb (2 at 2.80 and 2 at 2.87 Å)", "Si": "6 Ni at 2.37 Å and 6 Yb at 3.08 Å [icosahedron]"}, "lowest_mixture_of_other_formulas": [{"formula": "Yb3Ni4Si2", "space_group": "C2/m", "share_of_atoms": 0.545, "formation_energy_eV_per_atom": -0.6, "structure_is_by_analogy": true}, {"formula": "YbNi4Si", "space_group": "Cmmm", "share_of_atoms": 0.364, "formation_energy_eV_per_atom": -0.511, "structure_is_by_analogy": true}, {"formula": "YbNi2", "space_group": "Fd-3m", "share_of_atoms": 0.091, "formation_energy_eV_per_atom": -0.316, "structure_is_from": "the Materials Project"}], "energy_above_that_mixture_meV_per_atom": -7}, "structure": {"cell": {"a": 8.67}, "sites": [["Yb", "12e", 0.2879, 0, 0], ["Ni", "24h", 0, 0.3282, 0.3282], ["Si", "8c", 0.25, 0.25, 0.25]], "relaxed_in": "r²SCAN", "before_relaxation": {"source": "a calculated one from the Materials Project", "space_group": "Im-3m", "cell": {"a": 8.699}, "sites": [["Yb", "12e", 0.2986, 0, 0], ["Ni", "24h", 0, 0.3264, 0.3264], ["Si", "8c", 0.25, 0.25, 0.25]]}}, "notes_on_the_results": {"notes": ["The relaxed crystal is itself among the listed phases, one from the Materials Project, and the Materials Project or the COD lists a sample in its space group.", "The magnetic order is undecided, since the lowest states are too close to rank with confidence. DFT often gives a metal weak moments that the real one lacks, so this one's may not be real.", "Spin–orbit coupling's change in the states at the Fermi level is so large that it may come from a sharp peak in the density of states, and is then unreliable.", "Spin–orbit coupling takes its largest spin moment from 0.36 to 0.21 μB."]}, "run_times": {"relaxation_and_ground_state": ["The learned potential PET-OMat, first guess at the structure, which DFT may not use (22 atoms): 8 s on 4 vCPUs (AMD EPYC).", "Our DFT code, r²SCAN single point, 4 runs (22 atoms): from 14 s (5×5×5 k-mesh, light settings) to 37 s (108 k-points, spin-polarised, light settings) on 4 vCPUs (AMD EPYC), summing to 1.8 min.", "Our DFT code, r²SCAN single point, 11 runs (spin-polarised): from 23 s (22 atoms, 5×5×5 k-mesh, light settings) to 94 s (44 atoms, 54 k-points, light settings) on 16 vCPUs (AMD EPYC), summing to 7.9 min.", "Our DFT code, r²SCAN relaxation, 2 runs (22 atoms, 5×5×5 k-mesh, spin-polarised): 26 s (5 steps) and 34 s (6 steps) on 16 vCPUs (AMD EPYC).", "Our DFT code, r²SCAN single point with band energies (44 atoms, 128 k-points, bands at 36 k-points, spin-polarised): 1.8 min on 16 vCPUs (AMD EPYC).", "Our DFT code, r²SCAN single point with density of states (44 atoms, 32 k-points, 256-point k-mesh for the density of states, spin-polarised): 49 s on 16 vCPUs (AMD EPYC).", "Our DFT code, r²SCAN+SOC single point with density of states (44 atoms, 32 k-points, 256-point k-mesh for the density of states): 6.4 min on 16 vCPUs (AMD EPYC).", "Together these used 4.9 vCPU-hours."]}}